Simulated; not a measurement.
{"series": "Guests put into the same voids of amorphous TiB₂, in which only the guest changes", "guest": "La", "host": "amorphous TiB₂", "what": "One extra La atom, put in turn into each cell's roomiest void and the roomiest that lies 4.5 Å or more from that, and the lowest way that was found out of the place in which it comes to rest. That can be the site of a host atom, which it has pushed away. These are single hops, often uphill or with neighbours moving too, and not a path across the film.", "method": "Plane-wave PAW DFT in our DFT code, in neutral cells at the host's own lattice, with a Gaussian smearing of 0.1 eV and no vibrational terms. r²SCAN relaxed the atoms to about 0.025 eV/Å, and ran climbing-image elastic bands to 0.06, at the one k-point (¼, ¼, ¼) and without the program's default test that a top has only one unstable direction. Its energies are single points with a search for lower electronic states, on a shifted 2×2×2 mesh, with a smooth cutoff centred on 510 eV, and are extrapolated to no smearing. PBEsol and RPBE have the same structures, scaled to the host's volume in that functional, with no relaxation or search of their own, so a very low barrier can come out negative. They start from r²SCAN's state, or for a foreign guest from V to Ni afresh, with a moment on it.", "search": "The learned potential PET-MAD-S 1.6 let the guest fall, up to six times, to any lower state that it found within 2 Å or behind a barrier under 0.3 eV. It then pulled it in up to 16 directions until it rested in a well 2 Å or more away, and relaxed up to six of those paths. r²SCAN ran up to four of the lowest. From r²SCAN's start, another learned potential then made bands to up to 32 points around the guest, and r²SCAN ran up to three of the lowest. Where r²SCAN met a lower start, both searches proposed again from there, for up to six rounds in all. r²SCAN's lowest band from the last start that moves the guest 1.8 Å or more is given, with any that ends in a well preferred.", "definitions": "The solution energy is the cell's with the guest, less the host's and that of an atom of the guest's element. Where the host relaxed to a lower state once the guest was taken out, that state is the reference (host_settled_by_eV). The barrier is the path's top over its start, and the top over the element is the sum of those two. Any settling of the glass along the path counts in its top and end. An element's reference is its crystal, relaxed in each functional: double hexagonal close-packed La. A rate is (kT/h) exp(−barrier/kT), with that prefactor assumed, for a guest that is already at the start. It ignores the hop back, and so is no rate of diffusion. Neighbours lie within 0.45 Å of the sum of the two covalent radii. Charges and volumes are Bader's, and are null where the program warned of unstable basins at or beside the guest, and for Be, whose charges proved erratic. Moments are Hirshfeld's, and in a host that is otherwise no magnet a small one on the cell alone may be an artefact. atoms_near lists those within 3.6 Å of the guest, by their x, y and z from it in Å. band is at the one k-point, and gives each image's distance of the guest from its start in Å, and its energy in eV. Of the other bands, an unfinished one was usually stopped as too high, so its top is no saddle, and one to no well ends under 0.05 eV below its top. band's_warnings are the program's own codes. estimated_change_at_a_relaxed_volume_eV comes from the pressures and the bulk modulus, and isn't included in any value.", "lab_check": "This missed its check. It rests on three loose measurements of Cu's activation energy, with a mark of 25% on average. The last probably includes the energy of solution, and our mean top over the element is 58% under it. We found no value that we could use for amorphous Ta–N, Ta–Si–N, Ti–Si–N, W–N or a carbide. In 32 scored cases in metallic glasses the same barrier was on average 53% off, and too low in all. So these single hops' barriers and rates shouldn't be taken for those of long-range diffusion. No solution energy was checked.", "known_errors": "Sites differ, so in nitrides and carbides a case's mean solution energy has a standard error of about 0.24 eV (34% of its typical size), and its mean barrier one of 0.23 eV (18%). In other hosts those are 0.16 eV (26%) and 0.18 eV (16%). A missed path leaves a barrier too high, and a missed site leaves a solution energy too high and usually its barrier too low. A settling of the glass that no run exposed counts as binding, and leaves a solution energy too low. The later rounds of the search lowered the first round's top by over 0.1 eV in 161 of 791 voids. In 5% of hops the motion across the top is chiefly the host's, so the barrier of the guest's own step may differ. In 15 cases, a search twice as hard from another seed moved 90 solution energies by a mean of 0.24 eV (31% of their mean size): 22 down and 14 up by over 0.1 eV, and at worst by 2.0. It moved 88 barriers by a mean of 0.29 eV (22% of their mean size): 22 down and 24 up by over 0.1 eV, and at worst by 2.5. It moved those 15 cases' mean barriers by a mean of 0.16 eV (12% of their mean size). Going from the one k-point to the mesh moved 1309 barriers of voids and vacancies by a mean of 0.05 eV (5% of their mean size), and a 3×3×3 mesh then moved 16 voids' barriers by a mean of 0.02 eV (1% of their mean size). VASP's r²SCAN, on the same structures, differed from 23 barriers by a mean of 0.005 eV (0.5% of their mean size). The test of a top's order left 13 voids' barriers unchanged, 12 of them in metallic glasses. Three more, in trial cells of nitrides, gave no comparison, as the repeat found a lower start. No larger cell was tried.", "the_host": {"cells": "3 periodic cells with no surface, chosen from four or five for a low energy and no strong Bragg peak, though so small a cell can be partly ordered or demixed. Learned potentials quenched them from the melt (NEP89, under 1 GPa, at about 100 and 500 K/ps). The learned PET-MAD-S 1.6 annealed each briefly and kept whichever of 450 or more local disturbances, swaps of unlike atoms among them, lowered it, and r²SCAN relaxed it to about zero stress. Such a glass can still settle further, and a deposited film can be more porous, less pure or crystalline.", "atoms_in_a_cell": {"B": 80, "Ti": 40}, "in_r²SCAN_without_spin": {"density_g_cm3": 4.17, "one_cell's_rough_bulk_modulus_GPa": 210, "states_at_the_Fermi_level_per_eV_and_atom": 0.28, "mean_Bader_charges_e": {"B": -0.72, "Ti": 1.43}}}, "over_the_voids": {"solution_energy_eV": {"count": 6, "r²SCAN's_range": [2.69], "r²SCAN's_standard_error": 0.57, "methods'_agreement_beyond_0.05_eV": {"on_each_member's_sign": {"agree": 6, "disagree": 0}, "on_each_pair's_order": {"agree": 14, "disagree": 0, "too_close_to_tell": 1}}}, "barrier_eV": {"count": 4, "r²SCAN's_range": [2.27, 4.41], "r²SCAN's_standard_error": 0.44, "methods'_agreement_beyond_0.05_eV": {"on_each_member's_sign": {"agree": 4, "disagree": 0}, "on_each_pair's_order": {"agree": 6, "disagree": 0}}}, "top_over_the_element_eV": {"count": 4, "r²SCAN's_range": [5.91], "r²SCAN's_standard_error": 0.91, "methods'_agreement_beyond_0.05_eV": {"on_each_member's_sign": {"agree": 4, "disagree": 0}, "on_each_pair's_order": {"agree": 6, "disagree": 0}}}}, "voids": [{"cell": 1, "no_barrier": "The search confirmed no path to another well. That sets no bound on its barrier.", "doubts": ["Some of these results are doubtful; see the notes after them."], "solution_energy_eV": {"PBEsol": -1.73, "RPBE": -1.36}, "host_settled_by_eV": {"r²SCAN": 0.66}, "in_r²SCAN": {"start's_distance_from_the_void_Å": 1.0, "at_the_start": {"neighbours": {"B": {"count": 12, "shortest_Å": 2.49, "mean_Å": 2.74}, "Ti": {"count": 10, "shortest_Å": 3.03, "mean_Å": 3.35}}, "charge_e": 1.3, "volume_Å³": 17.4, "moment_μB": 0.0, "atoms_near": "B -2.09 -0.94 0.98; B 2.54 -0.10 -0.22; B -1.21 2.17 -0.55; B 2.06 1.53 -0.41; B -2.04 -1.64 -0.59; B -0.56 -2.21 -1.41; B 2.25 0.79 1.24; B -1.34 1.25 -2.04; B -1.67 2.00 1.08; B 0.48 -1.15 -2.55; B 0.07 0.51 -2.87; Ti 0.91 0.01 2.90; Ti 1.75 -2.35 -1.07; Ti -3.04 0.57 -0.49; Ti -0.70 -2.93 1.02; Ti 0.59 2.62 -1.83; Ti 0.71 2.92 1.37; B -0.83 1.75 2.69; Ti 2.69 -1.55 1.34; Ti 2.40 0.28 -2.45; B -1.87 -1.44 2.57; B 1.03 -2.11 2.61"}, "host_atoms_displaced_over_1_Å_at_the_start": {"B": 4}, "rise_in_the_cell's_pressure_on_insertion_GPa": 3.88, "estimated_change_at_a_relaxed_volume_eV": {"solution_energy": -0.42}}, "notes_on_the_results": {"doubts": ["The host settled by 0.7 eV around this guest, so its cell is no longer quite the one that other guests met."]}}, {"cell": 1, "took_the_site_of_a_host_atom": "B", "solution_energy_eV": {"PBEsol": -0.64, "RPBE": -0.45}, "barrier_eV": {"r²SCAN": 2.27, "PBEsol": 2.04, "RPBE": 2.25}, "top_over_the_element_eV": {"PBEsol": 1.4, "RPBE": 1.8}, "end_over_start_eV": {"r²SCAN": 1.43, "PBEsol": 1.03, "RPBE": 1.41}, "log10_of_the_hop's_rate_per_s": {"100 °C": {"r²SCAN": -17.7, "PBEsol": -14.6, "RPBE": -17.5, "spread": 3.1}, "400 °C": {"r²SCAN": -3.8, "PBEsol": -2.1, "RPBE": -3.7, "spread": 1.7}}, "host_settled_by_eV": {"r²SCAN": 0.13}, "in_r²SCAN": {"start's_distance_from_the_void_Å": 1.0, "at_the_start": {"neighbours": {"B": {"count": 11, "shortest_Å": 2.49, "mean_Å": 2.76}, "Ti": {"count": 9, "shortest_Å": 2.86, "mean_Å": 3.28}}, "charge_e": null, "moment_μB": 0.0}, "host_atoms_displaced_over_1_Å_at_the_start": {"B": 6, "Ti": 1}, "rise_in_the_cell's_pressure_on_insertion_GPa": 4.58, "estimated_change_at_a_relaxed_volume_eV": {"solution_energy": -0.82, "barrier": 0.11}, "at_the_top": {"neighbours": {"B": {"count": 16, "shortest_Å": 2.44, "mean_Å": 2.87}, "Ti": {"count": 7, "shortest_Å": 2.64, "mean_Å": 3.43}}, "charge_e": 1.25, "volume_Å³": 17.9, "moment_μB": 0.0, "atoms_near": "B -0.75 -1.81 -1.45; B -0.82 1.96 1.24; Ti 1.86 -1.86 -0.28; B 2.04 -0.01 -1.72; B -2.05 1.82 -0.06; B 2.14 0.80 1.56; Ti -2.56 -0.03 1.05; B -1.33 -2.43 -0.02; B 0.94 -1.33 -2.25; Ti 1.48 2.49 -0.01; B 2.85 0.55 0.07; B -0.96 0.93 2.62; B -1.40 -2.09 1.60; B 1.34 -0.03 2.68; B -1.21 -0.75 2.64; B 0.09 -2.84 1.02; B 1.54 1.68 -2.07; B -2.24 -1.11 -1.84; B -1.10 3.13 -0.11; B 1.53 -2.56 1.85"}, "moving_most_across_the_top": "the guest", "at_the_end": {"neighbours": {"B": {"count": 15, "shortest_Å": 2.5, "mean_Å": 2.79}, "Ti": {"count": 8, "shortest_Å": 2.48, "mean_Å": 3.33}}, "charge_e": 1.22, "volume_Å³": 17.1, "moment_μB": 0.0}, "jump_Å": 2.71, "neighbours_left_behind": 12, "other_atoms_that_moved_over_1_Å": ["B 1.2", "B 1.1"], "band": [[0.0, 0.0], [0.1, 0.22], [0.3, 0.61], [0.7, 1.06], [1.0, 1.39], [1.4, 1.89], [1.8, 2.08], [2.0, 2.04], [2.5, 1.71], [2.6, 1.45], [2.7, 1.23]], "moved_with_spin": false, "rise_in_the_cell's_pressure_from_start_to_top_GPa": -0.44}}, {"cell": 2, "solution_energy_eV": {"r²SCAN": 0.91, "PBEsol": 0.46, "RPBE": 0.93}, "barrier_eV": {"r²SCAN": 4.41, "PBEsol": 4.46, "RPBE": 4.25}, "top_over_the_element_eV": {"r²SCAN": 5.32, "PBEsol": 4.92, "RPBE": 5.18}, "end_over_start_eV": {"PBEsol": 4.11, "RPBE": 4.19}, "log10_of_the_hop's_rate_per_s": {"100 °C": {"r²SCAN": -46.6, "PBEsol": -47.3, "RPBE": -44.5, "spread": 2.8}, "400 °C": {"r²SCAN": -19.8, "PBEsol": -20.2, "RPBE": -18.7, "spread": 1.5}}, "in_r²SCAN": {"start's_distance_from_the_void_Å": 0.6, "at_the_start": {"neighbours": {"B": {"count": 12, "shortest_Å": 2.54, "mean_Å": 2.79}, "Ti": {"count": 9, "shortest_Å": 2.43, "mean_Å": 3.36}}, "charge_e": 1.1, "volume_Å³": 18.0, "moment_μB": 0.0, "atoms_near": "Ti -2.33 0.69 -0.09; B 1.65 1.13 1.57; B 2.47 -0.12 0.78; B 0.47 2.37 0.99; B 1.10 -2.03 -1.41; B -0.14 -0.99 2.55; B 2.48 -1.24 -0.48; B -1.68 -0.44 2.22; B -1.05 1.97 -1.75; B 0.05 2.78 -0.63; B 0.63 -1.06 -2.58; Ti 2.15 1.79 -0.66; B -1.64 0.45 -2.36; Ti 0.76 -2.60 1.12; Ti -1.35 -1.96 -1.87; B 0.59 2.33 -2.20; Ti -0.11 1.39 3.09; B -0.65 -0.51 -3.48; B -3.36 -1.11 -0.58"}, "host_atoms_displaced_over_1_Å_at_the_start": {}, "rise_in_the_cell's_pressure_on_insertion_GPa": 3.64, "estimated_change_at_a_relaxed_volume_eV": {"solution_energy": -0.21, "barrier": -0.2}, "at_the_top": {"neighbours": {"B": {"count": 10, "shortest_Å": 2.44, "mean_Å": 2.81}, "Ti": {"count": 9, "shortest_Å": 2.41, "mean_Å": 3.32}}, "charge_e": 0.99, "volume_Å³": 19.5, "moment_μB": 0.0, "atoms_near": "Ti -1.59 -1.42 1.11; B -1.16 0.76 2.01; B 0.54 0.41 -2.39; B 1.89 1.00 -1.47; B 1.71 1.97 -0.15; Ti 1.55 -1.38 -1.71; B -1.82 -1.65 -1.10; B -0.47 -0.53 2.81; Ti 2.90 0.33 0.48; B 1.12 -1.16 2.50; B -2.59 1.10 1.26; B 0.64 2.97 0.64; Ti 1.30 1.26 2.55; B -0.92 -1.90 -2.46; Ti -2.25 0.15 -2.65; B -0.31 1.39 -3.20"}, "moving_most_across_the_top": "the guest", "at_the_end": {"neighbours": {"B": {"count": 8, "shortest_Å": 2.59, "mean_Å": 2.85}, "Ti": {"count": 8, "shortest_Å": 2.53, "mean_Å": 3.07}}, "charge_e": 0.69, "volume_Å³": 20.2, "moment_μB": 0.0}, "jump_Å": 4.01, "neighbours_left_behind": 17, "other_atoms_that_moved_over_1_Å": ["B 2.5", "B 2.0", "Ti 1.8", "B 1.2", "B 1.1", "B 1.0"], "band": [[0.0, 0.0], [0.2, 0.52], [0.4, 0.76], [0.5, 0.92], [0.6, 1.98], [0.9, 2.6], [2.4, 4.62], [3.1, 4.59], [3.4, 3.65], [3.6, 4.55], [4.0, 4.5]], "band_ended_unconverged_with_forces_eV_Å": {"at_its_top": 0.003, "largest": 0.145}, "other_bands'_tops_eV": ["5.16 (unfinished)"], "moved_with_spin": false, "rise_in_the_cell's_pressure_from_start_to_top_GPa": 1.38}}, {"cell": 2, "doubts": ["Some of these results are doubtful; see the notes after them."], "solution_energy_eV": {"r²SCAN": 0.72, "PBEsol": 0.47, "RPBE": 0.82}, "end_over_start_eV": {"PBEsol": 1.87, "RPBE": 1.5}, "log10_of_the_hop's_rate_per_s": {"100 °C": {"r²SCAN": -34.0, "PBEsol": -34.8, "RPBE": -29.0, "spread": 5.8}, "400 °C": {"r²SCAN": -12.9, "PBEsol": -13.3, "RPBE": -10.1, "spread": 3.2}}, "in_r²SCAN": {"start's_distance_from_the_void_Å": 2.4, "at_the_start": {"neighbours": {"B": {"count": 15, "shortest_Å": 2.36, "mean_Å": 2.92}, "Ti": {"count": 6, "shortest_Å": 2.57, "mean_Å": 3.23}}, "charge_e": 1.25, "volume_Å³": 18.4, "moment_μB": 0.0, "atoms_near": "B 2.25 -0.70 0.19; Ti -2.45 -0.25 -0.73; B -0.68 2.49 0.33; B -1.22 0.85 -2.26; B 0.36 -0.09 2.82; B 1.30 -2.33 1.01; B -2.38 0.03 1.59; B -2.32 1.61 0.63; B -1.60 2.15 -1.08; B 0.77 2.53 1.19; B -0.83 -2.64 -1.08; Ti 2.44 1.71 -0.68; B 2.65 -0.55 -1.50; B 0.85 1.49 2.58; Ti -0.72 -1.99 2.29; Ti 1.51 -2.49 -1.21; B -1.89 -2.56 0.20; B 1.53 -1.43 2.42; B 0.26 0.80 -3.17; B 2.06 0.50 -2.75; B -2.89 -1.59 1.17"}, "host_atoms_displaced_over_1_Å_at_the_start": {"B": 2}, "rise_in_the_cell's_pressure_on_insertion_GPa": 3.93, "estimated_change_at_a_relaxed_volume_eV": {"solution_energy": -0.25, "barrier": -0.35}, "at_the_top": {"neighbours": {"B": {"count": 11, "shortest_Å": 2.5, "mean_Å": 2.86}, "Ti": {"count": 8, "shortest_Å": 2.94, "mean_Å": 3.23}}, "charge_e": 1.07, "volume_Å³": 19.8, "moment_μB": 0.0, "cell's_moment_μB": 0.6, "atoms_near": "B 2.21 -1.16 0.13; B -2.28 1.07 -0.30; B -1.30 0.80 2.05; B -2.70 -0.53 0.15; B 1.65 -1.89 -1.22; B -1.86 0.71 -1.96; B -1.62 2.11 0.88; Ti 2.46 1.56 -0.34; Ti 1.07 -0.14 -2.83; Ti -0.69 -2.52 -1.61; Ti -1.73 -1.48 2.11; B 0.14 1.14 2.89; B 1.02 2.05 -2.19; Ti 0.59 2.79 1.38; B -2.33 -2.17 0.04; B -1.06 -0.39 -3.03; Ti 2.20 0.05 2.38; Ti -1.19 2.77 -1.26; B -0.56 1.41 -3.05; B 1.02 3.18 -0.99"}, "moving_most_across_the_top": "B, 3.8 Å from the guest", "at_the_end": {"neighbours": {"B": {"count": 9, "shortest_Å": 2.64, "mean_Å": 2.91}, "Ti": {"count": 9, "shortest_Å": 2.98, "mean_Å": 3.29}}, "charge_e": 1.04, "volume_Å³": 21.8, "moment_μB": 0.0}, "jump_Å": 2.47, "neighbours_left_behind": 13, "other_atoms_that_moved_over_1_Å": ["B 2.9", "B 2.0", "B 1.8", "Ti 1.3", "B 1.2"], "band": [[0.0, 0.0], [1.0, 1.59], [1.9, 1.0], [1.9, 1.0], [2.8, 2.2], [3.0, 3.23], [2.5, 1.59]], "moved_with_spin": false, "rise_in_the_cell's_pressure_from_start_to_top_GPa": 2.14}, "notes_on_the_results": {"doubts": ["The motion across the top is chiefly that of other atoms, so the barrier of the hopping atom's own step may differ."]}}, {"cell": 3, "solution_energy_eV": {"r²SCAN": 2.69, "PBEsol": 2.72, "RPBE": 2.66}, "barrier_eV": {"r²SCAN": 3.22, "PBEsol": 2.85, "RPBE": 2.96}, "top_over_the_element_eV": {"r²SCAN": 5.91, "PBEsol": 5.58, "RPBE": 5.62}, "end_over_start_eV": {"r²SCAN": 3.05, "PBEsol": 2.43, "RPBE": 2.82}, "log10_of_the_hop's_rate_per_s": {"100 °C": {"r²SCAN": -30.5, "PBEsol": -25.7, "RPBE": -27.1, "spread": 4.8}, "400 °C": {"r²SCAN": -10.9, "PBEsol": -8.2, "RPBE": -9.0, "spread": 2.7}}, "in_r²SCAN": {"start's_distance_from_the_void_Å": 1.6, "at_the_start": {"neighbours": {"B": {"count": 13, "shortest_Å": 2.61, "mean_Å": 2.96}, "Ti": {"count": 10, "shortest_Å": 2.77, "mean_Å": 3.3}}, "charge_e": 1.11, "volume_Å³": 18.9, "moment_μB": 0.0, "atoms_near": "B 1.95 -1.68 -0.45; B -2.52 -0.09 -0.90; B 0.15 2.49 -1.09; B 0.63 1.32 -2.32; Ti 1.98 -0.07 1.93; Ti -2.31 -0.41 1.52; B -1.37 2.44 -0.33; Ti -1.37 -1.58 -1.96; B -0.01 1.04 2.68; B -0.83 -2.00 1.94; B -0.26 0.10 -3.03; B -2.71 1.45 -0.06; Ti 2.38 1.79 -0.91; B -1.79 -2.49 0.61; B 2.06 -2.23 1.12; B 1.10 -2.55 -1.75; Ti -0.60 2.87 1.56; B 1.26 2.08 2.28; Ti 2.03 -0.60 -2.59; Ti -1.73 1.70 -2.30; Ti 0.32 -3.43 0.27; B 0.90 -2.42 2.33"}, "host_atoms_displaced_over_1_Å_at_the_start": {"B": 3, "Ti": 1}, "rise_in_the_cell's_pressure_on_insertion_GPa": 6.38, "estimated_change_at_a_relaxed_volume_eV": {"solution_energy": -0.67, "barrier": -0.07}, "at_the_top": {"neighbours": {"B": {"count": 8, "shortest_Å": 2.49, "mean_Å": 2.72}, "Ti": {"count": 11, "shortest_Å": 2.5, "mean_Å": 3.35}}, "charge_e": 1.06, "volume_Å³": 18.7, "moment_μB": 0.0}, "moving_most_across_the_top": "B, 3.8 Å from the guest", "at_the_end": {"neighbours": {"B": {"count": 9, "shortest_Å": 2.47, "mean_Å": 2.8}, "Ti": {"count": 11, "shortest_Å": 2.5, "mean_Å": 3.29}}, "charge_e": 0.98, "volume_Å³": 18.3, "moment_μB": 0.0}, "jump_Å": 2.1, "neighbours_left_behind": 10, "other_atoms_that_moved_over_1_Å": ["B 2.3", "B 1.8", "Ti 1.2", "Ti 1.1"], "band": [[0.0, 0.0], [0.0, 0.44], [0.1, 0.68], [0.2, 1.04], [0.4, 1.84], [0.8, 2.42], [1.1, 2.75], [1.4, 2.62], [1.8, 2.98], [2.0, 2.79], [2.1, 2.75]], "band's_warnings": ["neb_end_point"], "proposed_paths_that_gave_no_band": 1, "moved_with_spin": false, "rise_in_the_cell's_pressure_from_start_to_top_GPa": 0.34}}, {"cell": 3, "took_the_site_of_a_host_atom": "B", "no_barrier": "The search confirmed no path to another well. That sets no bound on its barrier.", "solution_energy_eV": {"r²SCAN": 1.26, "PBEsol": 1.05, "RPBE": 1.15}, "in_r²SCAN": {"start's_distance_from_the_void_Å": 1.0, "at_the_start": {"neighbours": {"B": {"count": 14, "shortest_Å": 2.57, "mean_Å": 2.76}, "Ti": {"count": 9, "shortest_Å": 2.89, "mean_Å": 3.32}}, "charge_e": 1.31, "volume_Å³": 16.9, "moment_μB": 0.0}, "host_atoms_displaced_over_1_Å_at_the_start": {"B": 3, "Ti": 1}, "rise_in_the_cell's_pressure_on_insertion_GPa": 5.9, "estimated_change_at_a_relaxed_volume_eV": {"solution_energy": -0.58}}}], "run_times": ["a search for paths on the learned potential PET-MAD-S 1.6 (121 atoms): 1,990 s on 16 vCPUs (Intel Xeon).", "r²SCAN relaxations and elastic bands in our DFT code, for a guest in a void, 7 runs (121 atoms): 13 to 78 s each on one H100.", "searches for saddles and their ends with a learned potential, and not DFT, 6 runs (121 atoms): 2 to 30 s each on one shared H100.", "a search for paths on the learned potential PET-MAD-S 1.6, 3 runs (121 atoms): 720 to 1,596 s each on 4 vCPUs (AMD EPYC).", "searches for lower electronic states, and single points in r²SCAN, PBEsol and RPBE, in our DFT code, 9 runs (120 to 121 atoms): 22 to 76 s each on one H100.", "r²SCAN relaxation of an element's crystal in our DFT code (4 atoms): 338 s on 8 vCPUs (AMD EPYC).", "PBEsol relaxation of an element's crystal in our DFT code (4 atoms): 19 s on 8 vCPUs (AMD EPYC).", "RPBE relaxation of an element's crystal in our DFT code (4 atoms): 20 s on 8 vCPUs (AMD EPYC).", "searches for lower electronic states, and single points in r²SCAN, PBEsol and RPBE, in our DFT code, 2 runs (120 atoms): 23 to 28 s each on one H200."]}